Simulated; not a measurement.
{"formula": "Ba3Sc2O5S", "space_group": "P4/mmm", "property": "surface energy and band edges", "of": {"face": "(1 1 3)", "termination": "half a plane of Sc2S, with 2 O at 0.98 Å beneath it as cut"}, "method": {"name": "r²SCAN on a slab, with HSE06 for the band edges that are marked so", "program": "dft", "known_error": "In our tests on ten faces, ionisation energies were on average 0.4 eV off in HSE06 and 0.8 in r²SCAN, and up to 1.1 and 1.7 too low (MgO), and seven faces' affinities 0.3 and 0.4 eV off on average, and up to 0.9 and 1.2; the surface energy is untested."}, "notes": ["The band edges are the crystal's own, and leave out the face's states in the gap.", "The cut leaves half of one plane on each side, and a face that ends in a whole plane can have very different values.", "The cut breaks 11.8 Ba–O (2.69 to 3.07 Å), 7.1 Ba–S (3.41 Å) and 4.7 Sc–O (2.09 Å) bonds per nm², for the two new faces together.", "The slab is bare and stoichiometric. A learned potential (PET-OMat) chose its cut and starting positions, from which r²SCAN relaxed it, with its middle held. A reconstruction may have been missed.", "The remaining notes are on the crystal's structure and ground state.", "The gap in r²SCAN is typically 20 to 30% too narrow, by our tests."], "caution": "Some of these results are doubtful; see the notes after them.", "structure": {"cell": {"a": 4.145, "c": 11.433}, "sites": [["Ba", "1a", 0, 0, 0], ["Ba", "2g", 0, 0, 0.3479], ["Sc", "2h", 0.5, 0.5, 0.1733], ["O", "1c", 0.5, 0.5, 0], ["O", "4i", 0, 0.5, 0.1979], ["S", "1d", 0.5, 0.5, 0.5]], "relaxed_in": "r²SCAN", "starting_structure": "a calculated one, made by putting other elements into a structure from the Materials Project or the Crystallography Open Database and relaxing it with the learned potential PET-OMat", "slab": {"atoms": 176, "thickness_A": 18.6, "surface_cell": {"a": 11.72, "b": 14.72, "gamma": 78.5}}}, "values": {"surface_energy_J_per_m2": 1.1, "ionisation_energy_eV": 3.02, "electron_affinity_eV": -0.16, "ionisation_energy_hse06_eV": 3.39, "electron_affinity_hse06_eV": -0.44, "gap_at_face_eV": 1.72, "empty_surface_states_below_conduction_bottom_eV": 1.46, "tensile_surface_stress_averaged_over_directions_N_per_m": -0.3, "outer_atoms_move_out_from_slab_middle_A": {"S": -0.37, "Sc": -0.22}}, "ground_state": {"method": "r²SCAN", "program": "dft", "energy_above_hull_meV_per_atom": 0, "magnetic_order": "none"}, "notes_on_the_results": {"notes": ["The lowest of the face's empty states lies only 1.30 eV under the vacuum level, and so may reach well outside the face."]}, "run_times": {"this_property": ["The learned potential PET-OMat, first guess at the structure, which DFT may not use (11 atoms): 7 s on 4 vCPUs (AMD EPYC).", "The learned potential PET-OMat, screening and relaxations of candidate slabs, 3 runs (at most 128 atoms): from 88 s (1 face) to 5.0 min (12 faces) on 16 vCPUs (AMD EPYC), summing to 9.0 min.", "r²SCAN relaxation in a fixed cell (22 atoms, 9 k-points, cell with vacuum, 6 steps): 18 s on 4 vCPUs (Intel Xeon).", "r²SCAN relaxation in a fixed cell, 5 runs (cell with vacuum): from 17 s (44 atoms, 9 k-points, 6 steps) to 3.3 min (176 atoms, 4 k-points, 7 steps) on 16 vCPUs (AMD EPYC), summing to 7.0 min.", "r²SCAN single point, 6 runs: from 10 s (22 atoms, 48 k-points) to 46 s (44 atoms, 16 k-points, cell with vacuum) on 4 vCPUs, summing to 2.1 min.", "r²SCAN single point, 6 runs: from 13 s (22 atoms, 44 k-points) to 2.1 min (176 atoms, 4 k-points, cell with vacuum) on 16 vCPUs (AMD EPYC), summing to 4.7 min.", "r²SCAN single point with band energies, 3 runs (cell with vacuum): from 32 s (44 atoms, 16 k-points, bands at 17 k-points) to 5.2 min (176 atoms, 4 k-points, bands at 14 k-points) on 16 vCPUs (AMD EPYC), summing to 7.0 min.", "r²SCAN single point with band energies (11 atoms, 36 k-points, bands at 1 k-point): 5 s on 4 vCPUs (Intel Xeon).", "HSE06 single point with band energies (11 atoms, 36 k-points, bands at 1 k-point): 12 s on 16 vCPUs (AMD EPYC).", "HSE06 single point, 3 runs (cell with vacuum): from 21 s (22 atoms, 9 k-points) to 3.4 min (110 atoms, 2 k-points) on 16 vCPUs (AMD EPYC), summing to 4.5 min.", "Together these used 8.8 vCPU-hours.", "These runs were for 3 cuts of its faces together."]}}